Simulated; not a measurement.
{"formula": "SrGa2O4", "space_group": "I-42d", "property": "electric field gradients and quadrupole couplings", "method": {"name": "r²SCAN", "program": "dft", "known_error": "In our tests on 74 crystals, 83 quadrupole couplings of various elements lay typically 10% from the measured ones, and within 25% four times in five, though small ones can be far off."}, "notes": ["The gradients are for atoms at rest. Vzz is the tensor's principal value of largest size. A coupling is the size of eQVzz/h, for the isotope's tabulated quadrupole moment Q (Stone, IAEA, INDC(NDS)-0833, 2021).", "The remaining notes are on the crystal's structure and ground state.", "The gap in r²SCAN is typically 20 to 30% too narrow, by our tests."], "caution": "The crystal's structure or ground state is in some doubt; see the notes after the results.", "values": {"sites": {"Sr": {"Vzz_1e21_V_per_m2": 11.1, "asymmetry": 0.0, "isotope": "87Sr", "quadrupole_coupling_size_MHz": 82.2, "highest_NQR_line_MHz": 13.7}, "Ga": {"Vzz_1e21_V_per_m2": -5.54, "asymmetry": 0.69, "Vzz_axis": "at 49° to its shortest bond (to O)", "isotope": "69Ga", "quadrupole_coupling_size_MHz": 22.9, "highest_NQR_line_MHz": 12.3}, "O": {"Vzz_1e21_V_per_m2": 9.36, "asymmetry": 0.56, "isotope": "17O", "quadrupole_coupling_size_MHz": 5.8, "highest_NQR_line_MHz": 1.65}}}, "structure": {"cell": {"a": 7.731, "c": 6.269}, "sites": [["Sr", "4a", 0, 0, 0], ["Ga", "8d", 0.4302, 0.25, 0.125], ["O", "16e", 0.0533, 0.7077, 0.8785]], "relaxed_in": "r²SCAN", "starting_structure": "a calculated one from the Alexandria database"}, "ground_state": {"method": "r²SCAN", "program": "dft", "energy_above_hull_meV_per_atom": 97, "magnetic_order": "none"}, "notes_on_the_results": {"notes": ["By Löwdin's projections, Ga's p orbital along the axis of Vzz holds 0.43 electrons, and the two across it 0.42 each on average. These counts move charge from anions to cations, so they compare only between sites with like neighbours, and to about 0.03 electron. In our tests an imbalance of under 0.2 electron followed the gradient poorly.", "The remaining notes are on the crystal's structure and ground state.", "The crystal lies 97 meV per atom above another structure of this formula, one from the Materials Project in space group P2_1/c."]}, "run_times": {"this_property": ["r²SCAN single point with electric field gradients (14 atoms, 192 k-points): 13 s on 4 vCPUs (AMD EPYC).", "r²SCAN single point (14 atoms, 192 k-points): 17 s on 4 vCPUs (AMD EPYC).", "Together these used 2.0 vCPU-minutes."]}}